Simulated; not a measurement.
{"formula": "BaLa2In2Se7", "space_group": "Pbam", "property": "the band gap in LAK, TASK, mTASK or HLE17, semilocal stand-ins for a hybrid", "method": {"name": "a meta-GGA made for gaps, starting from the crystal as relaxed in r²SCAN+rVV10", "program": "VASP 6.6.1", "settings": {"functional": "mTASK"}, "in_general": "Each meta-GGA is self-consistent on the ground state's structure and magnetic order, without spin–orbit coupling. Against measured gaps, our mean signed errors for s–p semiconductors and for insulators over 4.5 eV were: TASK +0.1 and −0.5 eV, mTASK +0.4 and +0.5, LAK −0.2 and −2.4, HLE17 −0.3 and −1.7, and r²SCAN −0.6 and −2.5. All were low for oxides with empty d shells, and TASK averaged −0.7 in oxides and fluorides. VASP gives the levels, and our own scripts find the band edges. Any check in GPAW calls Libxc through a wrapper of our own for LAK and HLE17, and makes some of its PAW files afresh."}, "structure": {"cell": {"a": 12.138, "b": 12.955, "c": 4.207}, "sites": [["Ba", "2a", 0, 0, 0], ["La", "4g", 0.1184, 0.3566, 0], ["In", "4h", 0.2132, 0.6207, 0.5], ["Se", "2d", 0, 0.5, 0.5], ["Se", "4g", 0.1409, 0.717, 0], ["Se", "4h", 0.08, 0.1939, 0.5], ["Se", "4h", 0.2109, 0.9344, 0.5]], "relaxed_in": "r²SCAN+rVV10", "starting_structure": "a calculated one from the Open Quantum Materials Database"}, "values": {"band_gap_in_mTASK_in_eV": null, "excess_of_the_least_direct_gap_over_the_band_gap_in_mTASK_in_eV": null}, "notes_on_the_results": {"notes": ["Band gap in mTASK, by VASP, on the structure that r²SCAN+rVV10 gave: not settled, since its levels did not come out the same twice. On its self-consistent mesh alone it had a gap of 2.04 eV, which can't be trusted and isn't counted."]}, "run_times": {"this_calculation": ["VASP, mTASK ground state and band-edge search, with its SCF unconverged (24 atoms, 20 k-points): 94 min on 16 vCPUs (AMD EPYC)."]}}